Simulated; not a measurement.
{"material": "amorphous SiO₂/largely crystalline HfO₂ with an oxide layer of 75% Sc and 25% Ti", "family": "dipole layers between amorphous silica and largely crystalline hafnia", "design": {"dopant": "Ti", "codopant": "Sc", "share": 75}, "added_cations_1e14_per_cm2": {"Sc": 5.44, "Ti": 1.81}, "method": "Learned potentials made this structure. NEP89 quenched the two films, and PET-MAD relaxed them, and then, with every mass set to 25 u, melted the middle of the stack at 5000 K, held it at 3200 K for 4.5 ps, cooled it to 1400 K in 9 ps and then to 100 K, and relaxed it. r²SCAN at 500 eV (PAW, Γ point, dipole correction) then relaxed it for up to 12 steps, towards 0.12 eV/Å. Atoms tagged 0 stayed where the potentials put them, and those tagged 2 moved as one body. The undoped stacks' and crystalline oxides' values were calculated beforehand in the DFT code, with the same PAW files. A threshold shift is the vacuum step of a blank, which is the same stack with a layer of HfO₂, less this stack's.", "check_against_measurements": "This method missed its check: for six elements, differences between mean shifts were 0.32 V off, where 0.25 was allowed and predicting no change gives 0.44. That supports a large change's direction, and not its size. The other quantities are unchecked. Measured with Sc alone, in other stacks: −0.05 V for a whole film of its oxide, with fixed charge taken out (Adachi et al., ECS Transactions 11(4), 157, 2007). Measured with Ti alone, in other stacks: about +0.25 V for 1 nm of its oxide (Maeng et al., Applied Physics Letters 96, 082905, 2010).", "limits": "There is no silicon channel, gate metal or fixed charge, and the layer was put at the interface by hand. The potentials have no explicit long-range electrostatics. PET-MAD's energies favour large dipoles more than r²SCAN's do, so it probably exaggerates differences between layers. The slab's free faces can set its gap. The melt's height is fixed by an assumed volume for each oxide, which the added thickness mostly repeats.", "note": "This is one small glass. Its step scatters from glass to glass by 0.6 to 1.2 V, depending on the layer, so only the mean of many is a prediction. A state's shares are as the DFT code divides it among the atoms, and another division would give other shares.", "zero_of_the_shifts": "The blank only adds HfO₂ to HfO₂, which should shift nothing, yet its vacuum step lies 0.26 ± 0.05 V from that of the stack with no layer, for an unknown cause. So the zero of these shifts is unsure by about that much, and those from the blank were mostly more negative than the measured ones. This layer's mean shift is negative from the blank and positive from the stack with no layer, so the calculation doesn't show which way it moves a threshold.", "threshold_shift_of_all_cells_V": {"mean": -0.134, "standard_error": 0.06, "cells": 128, "mean_from_the_stack_with_no_layer": 0.131}, "r2SCAN": {"vacuum_step_hafnia_less_silica_eV": -1.001, "slab_gap_eV": 3.455, "highest_filled_state_shares": {"O": 0.95, "Si": 0.0, "Hf": 0.05, "Sc": 0.0, "Ti": 0.0}, "lowest_empty_state_shares": {"O": 0.19, "Si": 0.01, "Hf": 0.0, "Sc": 0.04, "Ti": 0.75}, "threshold_shift_V": -0.006, "largest_force_left_eV_per_angstrom": 0.113, "dopants": {"Sc": {"effective_coordination_number": 5.09, "oxygen_bond_angstrom": 2.09, "share_of_its_oxygens_on_Si": 0.44, "share_of_its_oxygens_on_Hf": 0.64}, "Ti": {"effective_coordination_number": 4.56, "oxygen_bond_angstrom": 1.876, "share_of_its_oxygens_on_Si": 0.3, "share_of_its_oxygens_on_Hf": 0.5}}, "Si_O_Si_bridges": 41, "oxygens_on_one_Si": 14, "O_O_bonds": 0}, "structure_from_the_learned_potentials": {"cell_angstrom": [10.5, 10.5, 29.0], "elements": "O Si O Si O O O O O O Si O Si O O O O Si O Si O O O Si O O Si O O O O Si Si Si O O Si O Si O O O O O O O Si Si Si O Si O Si Si O Si O O O O Si O Si Si O O O O O O Si O O Hf O O Hf Hf Hf Hf O Hf O O Hf O Hf Hf Hf Hf O Hf O O O Hf O O Hf Hf O O O O O O O O O O O Hf Hf O O O O O Hf O Hf Hf O Hf Hf O O O Hf O O O O O O O Hf O O O O O O O Sc O O Ti O O O O O Ti O Sc O Sc O O O Sc Sc Sc O", "tags": "011100111010010010100100011001100000111000110001110100000111101111111011211212222112122221111221122112222122121211212221211211122221121111121211111111111111111111111", "positions_angstrom": [[3.092, 1.121, 7.76], [10.429, 8.603, 11.728], [5.433, 6.282, 9.768], [7.976, 0.359, 11.546], [2.183, 6.984, 5.969], [3.866, 6.94, 8.01], [1.718, 2.32, 9.687], [10.288, 7.335, 10.686], [8.49, 1.415, 12.661], [9.058, 6.115, 8.678], [2.895, 9.532, 10.891], [5.565, 9.463, 7.602], [1.804, 0.98, 8.726], [0.519, 4.817, 9.998], [3.583, 2.873, 5.946], [0.832, 9.074, 6.608], [7.686, 1.175, 10.168], [8.568, 6.41, 7.168], [2.217, 10.181, 9.582], [7.041, 9.083, 8.164], [3.903, 4.361, 8.243], [1.516, 9.083, 11.655], [1.005, 6.893, 8.281], [4.42, 4.039, 6.729], [9.868, 6.897, 6.279], [6.328, 7.493, 11.83], [5.0, 0.044, 12.827], [9.535, 0.22, 5.6], [8.294, 2.97, 8.229], [3.335, 6.905, 12.869], [4.087, 8.459, 10.498], [8.001, 0.454, 6.132], [0.483, 0.132, 6.334], [3.167, 1.306, 6.155], [6.786, 10.088, 5.394], [8.024, 4.979, 6.545], [3.621, 5.516, 12.058], [2.928, 4.217, 12.653], [1.516, 3.903, 13.392], [7.524, 7.674, 7.41], [7.779, 2.079, 5.954], [0.487, 0.898, 7.781], [6.737, 8.736, 9.704], [7.562, 3.902, 10.573], [7.997, 10.326, 7.662], [5.934, 3.531, 6.936], [3.774, 6.914, 6.365], [8.257, 2.675, 9.813], [8.011, 2.5, 13.747], [3.715, 0.064, 11.844], [7.532, 3.424, 6.878], [5.155, 5.15, 12.411], [3.947, 5.738, 9.116], [5.308, 9.598, 6.005], [4.627, 8.132, 5.654], [0.841, 7.464, 6.757], [4.285, 0.281, 5.588], [5.39, 6.881, 14.672], [2.27, 0.22, 14.823], [9.161, 9.674, 11.451], [3.712, 6.98, 14.476], [4.343, 5.45, 5.901], [0.0, 6.268, 9.445], [5.59, 7.799, 10.415], [9.784, 2.497, 10.234], [0.805, 3.113, 12.143], [6.886, 3.592, 13.292], [3.119, 5.647, 10.495], [9.993, 2.262, 17.37], [1.712, 0.873, 5.523], [0.653, 3.244, 10.529], [4.874, 1.248, 13.928], [3.524, 2.936, 21.599], [5.827, 3.978, 17.707], [9.25, 3.368, 14.325], [8.725, 8.183, 23.553], [3.406, 1.637, 15.523], [10.021, 2.932, 23.182], [2.11, 8.184, 22.081], [4.773, 2.932, 23.183], [6.245, 9.932, 21.791], [6.235, 0.754, 18.346], [3.502, 5.504, 15.088], [8.774, 6.431, 21.596], [6.616, 7.209, 18.679], [8.724, 1.185, 23.553], [10.021, 6.431, 23.181], [10.023, 9.931, 23.182], [7.358, 1.182, 22.078], [10.063, 6.153, 17.98], [2.356, 8.154, 19.951], [3.171, 2.947, 19.277], [4.905, 0.814, 16.616], [8.773, 9.931, 21.596], [3.476, 8.185, 23.557], [8.716, 3.429, 16.26], [10.32, 10.326, 15.807], [3.475, 4.689, 23.557], [2.109, 4.685, 22.082], [3.013, 6.354, 19.189], [9.338, 9.889, 17.944], [0.666, 4.682, 23.604], [3.475, 1.185, 23.556], [8.725, 4.684, 23.554], [0.996, 6.434, 21.792], [9.504, 4.466, 18.901], [8.775, 2.932, 21.595], [5.918, 8.181, 23.601], [1.848, 10.177, 17.815], [6.247, 2.932, 21.793], [7.008, 9.923, 17.029], [4.773, 9.931, 23.182], [9.488, 9.325, 19.78], [3.93, 4.714, 18.135], [5.917, 1.182, 23.604], [10.299, 7.64, 19.322], [0.996, 2.932, 21.794], [0.996, 9.934, 21.793], [7.36, 4.682, 22.078], [7.566, 1.15, 19.915], [2.108, 1.184, 22.082], [1.119, 9.084, 14.844], [7.522, 1.757, 15.136], [7.358, 8.183, 22.078], [3.122, 9.898, 19.382], [2.262, 4.61, 20.011], [5.028, 10.013, 19.175], [3.524, 9.934, 21.598], [4.772, 6.432, 23.182], [6.245, 6.432, 21.791], [3.525, 6.435, 21.597], [7.481, 2.653, 17.87], [10.308, 0.895, 19.524], [0.667, 8.183, 23.605], [9.776, 5.119, 16.209], [6.935, 4.559, 16.086], [9.08, 2.491, 19.335], [5.07, 2.45, 18.886], [2.476, 1.197, 19.982], [0.667, 1.182, 23.606], [1.628, 5.964, 17.725], [5.917, 4.681, 23.604], [4.635, 7.314, 18.507], [2.497, 2.53, 17.38], [9.8, 6.247, 14.474], [7.898, 6.35, 13.529], [6.598, 5.288, 19.027], [6.663, 7.806, 13.669], [7.602, 8.392, 19.943], [7.657, 9.0, 14.589], [5.201, 9.263, 13.819], [4.591, 3.432, 15.939], [1.972, 3.144, 14.78], [0.272, 0.534, 17.499], [6.453, 10.462, 12.033], [7.028, 5.187, 11.896], [10.418, 8.216, 13.319], [5.505, 4.581, 14.59], [2.787, 8.049, 15.184], [10.379, 7.676, 15.873], [0.761, 5.288, 13.702], [2.578, 4.446, 16.48], [6.27, 0.103, 15.282], [8.741, 8.894, 16.331], [8.164, 7.193, 17.411]]}, "structure_after_r2SCAN": {"cell_angstrom": [10.5, 10.5, 29.0], "elements": "O Si O Si O O O O O O Si O Si O O O O Si O Si O O O Si O O Si O O O O Si Si Si O O Si O Si O O O O O O O Si Si Si O Si O Si Si O Si O O O O Si O Si Si O O O O O O Si O O Hf O O Hf Hf Hf Hf O Hf O O Hf O Hf Hf Hf Hf O Hf O O O Hf O O Hf Hf O O O O O O O O O O O Hf Hf O O O O O Hf O Hf Hf O Hf Hf O O O Hf O O O O O O O Hf O O O O O O O Sc O O Ti O O O O O Ti O Sc O Sc O O O Sc Sc Sc O", "tags": "011100111010010010100100011001100000111000110001110100000111101111111011211212222112122221111221122112222122121211212221211211122221121111121211111111111111111111111", "positions_angstrom": [[3.092, 1.121, 7.76], [10.415, 8.541, 11.661], [5.451, 6.188, 9.722], [7.932, 0.241, 11.496], [2.183, 6.984, 5.969], [3.866, 6.94, 8.01], [1.748, 2.295, 9.699], [10.254, 7.233, 10.682], [8.432, 1.317, 12.605], [9.058, 6.115, 8.678], [2.874, 9.421, 10.775], [5.565, 9.463, 7.602], [1.804, 0.98, 8.726], [0.48, 4.74, 9.956], [3.583, 2.873, 5.946], [0.832, 9.074, 6.608], [7.632, 1.072, 10.124], [8.568, 6.41, 7.168], [2.217, 10.12, 9.482], [7.041, 9.083, 8.164], [3.903, 4.361, 8.243], [1.506, 8.934, 11.487], [1.005, 6.893, 8.281], [4.42, 4.039, 6.729], [9.868, 6.897, 6.279], [6.343, 7.305, 11.777], [4.916, -0.16, 12.726], [9.535, 0.22, 5.6], [8.294, 2.97, 8.229], [3.09, 6.691, 12.987], [4.1, 8.34, 10.47], [8.001, 0.454, 6.132], [0.483, 0.132, 6.334], [3.167, 1.306, 6.155], [6.786, 10.088, 5.394], [8.024, 4.979, 6.545], [3.462, 5.403, 12.063], [2.758, 4.058, 12.541], [1.402, 3.66, 13.335], [7.524, 7.674, 7.41], [7.779, 2.079, 5.954], [0.487, 0.898, 7.781], [6.73, 8.683, 9.694], [7.604, 3.751, 10.633], [7.997, 10.326, 7.662], [5.934, 3.531, 6.936], [3.774, 6.914, 6.365], [8.249, 2.557, 9.787], [7.774, 2.28, 13.708], [3.68, -0.018, 11.701], [7.532, 3.424, 6.878], [4.987, 5.062, 12.455], [3.947, 5.738, 9.116], [5.308, 9.598, 6.005], [4.627, 8.132, 5.654], [0.841, 7.464, 6.757], [4.285, 0.281, 5.588], [5.133, 6.632, 14.778], [1.954, -0.211, 14.804], [9.143, 9.605, 11.349], [3.458, 6.65, 14.603], [4.343, 5.45, 5.901], [-0.002, 6.221, 9.429], [5.614, 7.696, 10.384], [9.794, 2.33, 10.102], [0.615, 2.979, 12.087], [6.565, 3.277, 13.274], [3.087, 5.649, 10.481], [9.586, 1.638, 17.434], [1.712, 0.873, 5.523], [0.593, 3.162, 10.473], [4.686, 0.931, 13.912], [2.918, 2.178, 21.541], [5.39, 3.236, 17.719], [8.881, 3.258, 14.383], [8.118, 7.425, 23.495], [3.116, 1.2, 15.414], [9.415, 2.173, 23.123], [1.504, 7.426, 22.022], [4.167, 2.174, 23.125], [5.638, 9.174, 21.733], [5.718, 0.019, 18.286], [3.293, 5.132, 15.141], [8.167, 5.673, 21.538], [6.239, 6.358, 18.638], [8.118, 0.427, 23.495], [9.415, 5.673, 23.123], [9.416, 9.173, 23.124], [6.752, 0.424, 22.02], [9.699, 5.445, 18.175], [1.876, 7.406, 19.896], [2.681, 2.229, 19.21], [4.655, 0.416, 16.518], [8.167, 9.173, 21.538], [2.869, 7.427, 23.499], [8.342, 2.867, 16.37], [9.894, 9.806, 15.789], [2.868, 3.93, 23.499], [1.502, 3.927, 22.024], [2.646, 5.627, 19.267], [8.894, 9.2, 17.881], [0.059, 3.924, 23.546], [2.868, 0.427, 23.498], [8.118, 3.926, 23.496], [0.39, 5.676, 21.734], [9.026, 3.763, 18.978], [8.169, 2.174, 21.537], [5.312, 7.423, 23.543], [1.348, 9.46, 17.708], [5.64, 2.173, 21.734], [6.606, 9.334, 16.922], [4.166, 9.173, 23.124], [8.892, 8.664, 19.737], [3.523, 4.015, 18.187], [5.311, 0.424, 23.546], [9.822, 7.022, 19.423], [0.389, 2.174, 21.736], [0.39, 9.176, 21.735], [6.753, 3.924, 22.02], [7.045, 0.367, 19.861], [1.502, 0.425, 22.024], [0.822, 8.631, 14.931], [7.359, 1.405, 15.051], [6.752, 7.424, 22.02], [2.542, 9.177, 19.315], [1.73, 3.862, 19.955], [4.412, 9.298, 18.968], [2.918, 9.175, 21.54], [4.166, 5.673, 23.124], [5.639, 5.674, 21.733], [2.918, 5.677, 21.539], [7.05, 1.951, 17.846], [9.758, 0.177, 19.566], [0.06, 7.424, 23.547], [9.554, 4.472, 16.401], [6.614, 4.072, 16.236], [8.558, 1.762, 19.369], [4.599, 1.734, 18.908], [1.915, 0.49, 19.895], [0.06, 0.423, 23.547], [1.251, 5.354, 17.784], [5.311, 3.923, 23.545], [4.28, 6.533, 18.524], [2.149, 1.958, 17.234], [9.442, 5.449, 14.63], [7.608, 5.951, 13.618], [6.18, 4.469, 19.128], [6.401, 7.469, 13.656], [7.025, 7.655, 19.887], [7.422, 8.637, 14.517], [5.047, 8.979, 13.626], [4.288, 3.021, 15.901], [1.841, 2.76, 14.627], [-0.212, -0.114, 17.486], [6.414, 10.352, 12.026], [6.856, 4.948, 11.933], [10.382, 8.198, 13.227], [5.272, 4.276, 14.667], [2.538, 7.666, 15.38], [9.984, 7.109, 15.702], [0.626, 4.967, 13.85], [2.28, 3.969, 16.446], [6.074, -0.276, 15.206], [8.368, 8.199, 16.279], [7.856, 6.486, 17.431]]}, "run_times": ["melt and quench of 2 cells with the learned potential PET-MAD, 64 runs (165 atoms): 2,443 to 5,454 s each on 4 vCPUs (AMD EPYC, Intel Xeon).", "r²SCAN relaxation, 128 runs (165 atoms): 82 to 1,142 s each on 16 vCPUs (AMD EPYC, Intel Xeon).", "HSE06 single point, 4 runs (165 atoms): 401 to 666 s each on 16 vCPUs (AMD EPYC)."]}